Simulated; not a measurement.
{"material": "Sb on GaAs(110)", "family": "semiconductors under one contact", "design": {"semiconductor": "GaAs", "face": "(110)", "contact": "Sb"}, "name": "Sb on GaAs(110)", "semiconductor": "GaAs", "semiconductor_face": "(110)", "contact": "Sb", "contact_structure": "arsenic type", "contact_space_group": "R-3m", "spin": "none, so any magnetic order is left out", "terminating_element": null, "segregated_element": null, "method": "Periodic cells of alternating semiconductor and contact, each with two interfaces and its own orientation of the contact, which takes the strain. The learned potential PET-MAD chose each cell's endings and arrangement. Our DFT code then relaxed all but the semiconductor's middle in r²SCAN (PAW, 480 eV). A barrier joins r²SCAN's Fermi level to the bulk's HSE06 band edges through the electrostatic potential in that middle, with spin–orbit coupling in the valence edge. It and the interface energy are means of the cell's two interfaces. The interface energy is against the bulk semiconductor and the strained contact, whose strain energy is the learned potential's, at the chemical potentials given, and against the pure element for any added atoms. A relaxation has settled once its forces are under 0.12 eV/Å and the next step promises under 0.03 eV, or once they are under 0.35 eV/Å and two steps have gained under 0.03 eV.", "check_against_measurements": {"summary": "The calculated electron barriers were compared with 84 published values, for cleanly laid metals and a few silicides on 16 semiconductors, and their difference between two semiconductors under one contact was 0.42 eV off (root mean square), or 0.38 eV without two partly finished cases. Diamond, SiC, GaN and ZnO were then set aside, as their barriers had been 0.6 to 1.2 eV off in separate checks of changing the contact, and on the other eleven it was 0.30 eV off, against 0.58 eV for predicting none, with barriers that were 0.16 eV too low on average, and nearly 0.4 eV on ZnS, ZnTe and CdTe. The difference between two contacts on one III–V crystal was worse than predicting none, and so was that between two nitrides or other such compounds on Si or Ge. On Ge, counting a later comparison, six of the seven contacts that were calculated under 0.35 eV measure 0.49 to 0.60. The ordered alloys, InAs, GaSb, AlSb, AlP, BP, BAs, BeTe, CdSe, the polar faces of CdS, compound contacts on any of these but Si and Ge, hole barriers, interface energies and the effect of changing the face are unchecked.", "properties": {"electron barrier": {"bar": "missed, with an error in a change of 0.42 eV, against a bar of 0.40 and 1.50 for predicting no change, once two partly finished cases are counted", "least_change_taken_as_resolved": "0.45 eV"}}, "failed": {"a barrier's change between two contacts on one III–V crystal": "an error in a change of 0.22 eV, against a bar of 0.40 and 0.17 for predicting no change", "a barrier's change between two nitrides or other such compounds on Si or Ge": "an error in a change of 0.36 eV, against a bar of 0.40 and 0.26 for predicting no change"}}, "notes": ["arsenic's chemical potential is against its layers as r²SCAN relaxed them, which lie much further apart than in grey arsenic", "every interface is clean and at 0 K; the search lets the outer 3 to 4 Å of each crystal mix, which for a reactive metal can take up most or all of the contact, as that may be only 11 Å thick", "the search is short and can miss the lowest arrangement, and the barriers have no image lowering or band bending", "the k-mesh is shifted to leave out the zone's centre, so states at a band's very edge aren't sampled; a negative barrier means that the Fermi level lies in the band, and its size is rough", "VASP supplied the band edges' small steps from the k-mesh to the true extrema, and the spin–orbit shift"], "caution": "Some of these results are doubtful; see the notes after them.", "electron_barrier_eV": 0.6, "hole_barrier_eV": 0.62, "hse06_band_gap_eV": 1.23, "interface_energy_J_per_m2": 0.6, "values_are": "means over the cells", "cells_without_a_result": 0, "barrier_standard_error_eV": 0.11, "barrier_standard_error_is": "from the difference between a cell's two interfaces", "chemical_potentials_against_the_elements_eV": {"Ga": -0.45, "As": -0.45, "Sb": 0.0}, "cells": [{"contact_face": "(10-11)", "contact_strains_percent": [6.2, -2.9], "area_angstrom2": 90.9, "formula": "As52Ga53Sb37", "electron_barrier_eV": 0.44, "hole_barrier_eV": 0.79, "interface_energy_J_per_m2": 0.57, "rough_electron_barriers_at_the_semiconductors_upper_and_lower_faces_from_the_field_in_its_middle_eV": [0.21, 0.67], "k_mesh": [4, 2, 1], "largest_force_eV_per_angstrom": 0.077, "relaxation_settled": true, "thickest_mixed_layer_angstrom": 0.7, "contact_atoms": 37, "contact_atoms_over_3.6_angstrom_from_the_semiconductors": 23, "structure_from_the_learned_potential": {"lattice_angstrom": [[-8.019, 0.0, 0.0], [-4.01, -11.341, 0.0], [-0.812, 5.323, 40.826]], "species": ["Sb", "Sb", "Sb", "Sb", "Sb", "Ga", "Sb", "Sb", "Sb", "As", "Ga", "Ga", "As", "As", "Ga", "Ga", "As", "As", "Ga", "As", "As", "Ga", "As", "Ga", "Ga", "Ga", "Ga", "Ga", "Ga", "As", "As", "As", "As", "Ga", "As", "Ga", "As", "Ga", "As", "Ga", "As", "Ga", "As", "Ga", "As", "Ga", "As", "Ga", "As", "Ga", "As", "Ga", "As", "Ga", "As", "Ga", "As", "Ga", "As", "Ga", "As", "Ga", "As", "Ga", "As", "Ga", "As", "Ga", "As", "Ga", "As", "Ga", "As", "Ga", "As", "Ga", "As", "Ga", "As", "Ga", "As", "Ga", "As", "Ga", "As", "Ga", "As", "Ga", "As", "As", "As", "As", "As", "Ga", "Ga", "Ga", "Ga", "Ga", "Ga", "Ga", "Ga", "As", "As", "As", "As", "As", "Ga", "As", "As", "As", "Ga", "Ga", "Ga", "Sb", "Sb", "Sb", "Sb", "Sb", "Sb", "Sb", "Sb", "Sb", "Sb", "Sb", "Sb", "Sb", "Sb", "Sb", "Sb", "Sb", "Sb", "Sb", "Sb", "Sb", "Sb", "Sb", "Sb", "Sb", "Sb", "Sb", "Sb", "Sb"], "cartesian_positions_angstrom": [[-5.898, 0.102, -15.839], [-1.751, -2.074, -15.7], [-10.386, -6.645, -15.601], [-6.226, -8.952, -14.617], [-6.252, -4.257, -14.564], [-4.778, -6.508, -14.279], [-9.16, -8.955, -14.338], [-0.33, -0.045, -14.241], [-8.859, -5.024, -13.616], [-3.871, -1.413, -12.402], [-5.8, -2.926, -12.216], [-6.088, -8.402, -12.005], [-4.066, -7.038, -11.953], [-7.898, -1.516, -12.04], [-1.952, -2.864, -11.918], [-10.069, -8.405, -11.857], [-8.121, -6.906, -11.818], [-6.076, -9.966, -10.109], [-3.974, -0.192, -10.226], [-6.007, -4.181, -10.055], [-9.973, -10.02, -10.059], [-8.03, 0.015, -10.076], [-2.021, -4.227, -9.904], [-4.039, -5.626, -9.955], [-8.011, -5.554, -9.837], [-6.008, -8.557, -8.056], [-10.007, -8.546, -8.046], [-6.006, -2.805, -8.021], [-2.027, -2.774, -7.961], [-4.022, -1.382, -8.049], [-8.024, -1.389, -8.041], [-4.005, -7.124, -8.019], [-8.0, -7.12, -7.983], [-8.019, -5.671, -6.015], [-10.024, -9.924, -6.015], [-4.01, -5.671, -6.015], [-6.015, -9.924, -6.015], [-4.01, 0.0, -6.015], [-6.015, -4.253, -6.015], [0.0, 0.0, -6.015], [-2.005, -4.253, -6.015], [-6.015, -2.835, -4.01], [-8.019, -7.088, -4.01], [-2.005, -2.835, -4.01], [-4.01, -7.088, -4.01], [-6.015, -8.506, -4.01], [-4.01, -1.418, -4.01], [-10.024, -8.506, -4.01], [-8.019, -1.418, -4.01], [-4.01, 0.0, -2.005], [-6.015, -4.253, -2.005], [0.0, 0.0, -2.005], [-2.005, -4.253, -2.005], [-4.01, -5.671, -2.005], [-6.015, -9.924, -2.005], [-8.019, -5.671, -2.005], [-10.024, -9.924, -2.005], [-6.015, -8.506, 0.0], [-4.01, -1.418, 0.0], [-10.024, -8.506, 0.0], [-8.019, -1.418, 0.0], [-2.005, -2.835, 0.0], [-4.01, -7.088, 0.0], [-6.015, -2.835, 0.0], [-8.019, -7.088, 0.0], [-4.01, -5.671, 2.005], [-6.015, -9.924, 2.005], [-8.019, -5.671, 2.005], [-10.024, -9.924, 2.005], [0.0, 0.0, 2.005], [-2.005, -4.253, 2.005], [-4.01, 0.0, 2.005], [-6.015, -4.253, 2.005], [-2.005, -2.835, 4.01], [-4.01, -7.088, 4.01], [-6.015, -2.835, 4.01], [-8.019, -7.088, 4.01], [-10.024, -8.506, 4.01], [-8.019, -1.418, 4.01], [-6.015, -8.506, 4.01], [-4.01, -1.418, 4.01], [0.0, 0.0, 6.015], [-2.005, -4.253, 6.015], [-4.01, 0.0, 6.015], [-6.015, -4.253, 6.015], [-8.019, -5.671, 6.015], [-10.024, -9.924, 6.015], [-4.01, -5.671, 6.015], [-6.015, -9.924, 6.015], [-8.023, -1.426, 8.024], [-8.02, -7.1, 8.016], [-4.012, -7.096, 8.029], [-4.011, -1.42, 8.031], [-10.027, -8.507, 8.002], [-6.015, -8.506, 8.012], [-6.015, -2.837, 8.016], [-2.01, -2.843, 8.021], [-8.036, 0.02, 9.998], [-8.02, -5.671, 9.996], [-4.024, -5.662, 10.014], [-3.995, 0.018, 10.016], [-10.027, -9.93, 10.014], [-2.01, -4.284, 10.024], [-6.023, -4.26, 10.025], [-6.015, -9.912, 10.04], [-8.037, -1.465, 11.958], [-10.037, -8.432, 11.937], [-3.982, -1.471, 11.984], [-7.996, -7.081, 12.018], [-4.055, -7.076, 12.05], [-6.009, -2.893, 12.048], [-1.991, -2.951, 12.061], [-6.034, -8.591, 12.099], [-10.108, -9.992, 14.151], [-8.186, -0.528, 14.456], [-3.96, -0.486, 14.472], [-7.94, -5.977, 14.49], [-4.015, -5.939, 14.501], [-5.998, -3.91, 14.487], [-1.956, -3.988, 14.525], [-6.059, -9.702, 14.529], [-9.726, -8.358, 16.469], [-8.192, -1.575, 18.179], [-8.48, -10.382, 18.116], [-4.108, -8.221, 18.038], [-8.219, -5.817, 18.113], [-4.165, -3.755, 18.086], [-2.886, -5.992, 19.476], [-6.735, -3.736, 19.6], [-2.692, -1.783, 19.704], [-10.964, -10.681, 19.651], [-7.238, -8.141, 19.612], [-5.767, -1.23, 21.738], [-5.679, -10.526, 21.688], [-9.272, -8.121, 21.677], [-5.392, -6.078, 21.638], [-1.539, -3.566, 21.705], [-7.88, -6.165, 23.33], [-4.027, -3.968, 23.209], [-8.349, -1.32, 23.21], [-8.269, -10.468, 23.098], [-4.406, -8.354, 23.193]]}, "structure_relaxed_in_r2scan": {"lattice_angstrom": [[-8.019, 0.0, 0.0], [-4.01, -11.341, 0.0], [-0.757, 5.279, 40.853]], "species": ["Sb", "Sb", "Sb", "Sb", "Sb", "Ga", "Sb", "Sb", "Sb", "As", "Ga", "Ga", "As", "As", "Ga", "Ga", "As", "As", "Ga", "As", "As", "Ga", "As", "Ga", "Ga", "Ga", "Ga", "Ga", "Ga", "As", "As", "As", "As", "Ga", "As", "Ga", "As", "Ga", "As", "Ga", "As", "Ga", "As", "Ga", "As", "Ga", "As", "Ga", "As", "Ga", "As", "Ga", "As", "Ga", "As", "Ga", "As", "Ga", "As", "Ga", "As", "Ga", "As", "Ga", "As", "Ga", "As", "Ga", "As", "Ga", "As", "Ga", "As", "Ga", "As", "Ga", "As", "Ga", "As", "Ga", "As", "Ga", "As", "Ga", "As", "Ga", "As", "Ga", "As", "As", "As", "As", "As", "Ga", "Ga", "Ga", "Ga", "Ga", "Ga", "Ga", "Ga", "As", "As", "As", "As", "As", "Ga", "As", "As", "As", "Ga", "Ga", "Ga", "Sb", "Sb", "Sb", "Sb", "Sb", "Sb", "Sb", "Sb", "Sb", "Sb", "Sb", "Sb", "Sb", "Sb", "Sb", "Sb", "Sb", "Sb", "Sb", "Sb", "Sb", "Sb", "Sb", "Sb", "Sb", "Sb", "Sb", "Sb", "Sb"], "cartesian_positions_angstrom": [[-5.852, 0.08, -15.87], [-1.747, -2.012, -15.661], [-10.409, -6.56, -15.608], [-6.276, -8.921, -14.632], [-6.274, -4.216, -14.545], [-4.833, -6.511, -14.312], [-9.194, -8.922, -14.401], [-0.267, -0.014, -14.201], [-8.86, -5.019, -13.6], [-3.88, -1.413, -12.386], [-5.812, -2.92, -12.194], [-6.096, -8.428, -12.006], [-4.08, -7.04, -11.966], [-7.897, -1.526, -12.014], [-1.95, -2.871, -11.931], [-10.067, -8.404, -11.895], [-8.115, -6.915, -11.82], [-6.073, -9.976, -10.086], [-3.973, -0.197, -10.215], [-5.994, -4.189, -10.038], [-9.967, -10.011, -10.067], [-8.023, 0.009, -10.076], [-2.023, -4.228, -9.905], [-4.032, -5.642, -9.967], [-8.008, -5.557, -9.843], [-6.007, -8.554, -8.058], [-10.006, -8.547, -8.056], [-6.002, -2.808, -8.022], [-2.027, -2.771, -7.966], [-4.023, -1.381, -8.034], [-8.019, -1.392, -8.031], [-4.002, -7.125, -8.015], [-8.001, -7.12, -7.977], [-8.019, -5.671, -6.015], [-10.024, -9.924, -6.015], [-4.01, -5.671, -6.015], [-6.015, -9.924, -6.015], [-4.01, 0.0, -6.015], [-6.015, -4.253, -6.015], [0.0, 0.0, -6.015], [-2.005, -4.253, -6.015], [-6.015, -2.835, -4.01], [-8.019, -7.088, -4.01], [-2.005, -2.835, -4.01], [-4.01, -7.088, -4.01], [-6.015, -8.506, -4.01], [-4.01, -1.418, -4.01], [-10.024, -8.506, -4.01], [-8.019, -1.418, -4.01], [-4.01, 0.0, -2.005], [-6.015, -4.253, -2.005], [0.0, 0.0, -2.005], [-2.005, -4.253, -2.005], [-4.01, -5.671, -2.005], [-6.015, -9.924, -2.005], [-8.019, -5.671, -2.005], [-10.024, -9.924, -2.005], [-6.015, -8.506, 0.0], [-4.01, -1.418, 0.0], [-10.024, -8.506, 0.0], [-8.019, -1.418, 0.0], [-2.005, -2.835, 0.0], [-4.01, -7.088, 0.0], [-6.015, -2.835, 0.0], [-8.019, -7.088, 0.0], [-4.01, -5.671, 2.005], [-6.015, -9.924, 2.005], [-8.019, -5.671, 2.005], [-10.024, -9.924, 2.005], [0.0, 0.0, 2.005], [-2.005, -4.253, 2.005], [-4.01, 0.0, 2.005], [-6.015, -4.253, 2.005], [-2.005, -2.835, 4.01], [-4.01, -7.088, 4.01], [-6.015, -2.835, 4.01], [-8.019, -7.088, 4.01], [-10.024, -8.506, 4.01], [-8.019, -1.418, 4.01], [-6.015, -8.506, 4.01], [-4.01, -1.418, 4.01], [0.0, 0.0, 6.015], [-2.005, -4.253, 6.015], [-4.01, 0.0, 6.015], [-6.015, -4.253, 6.015], [-8.019, -5.671, 6.015], [-10.024, -9.924, 6.015], [-4.01, -5.671, 6.015], [-6.015, -9.924, 6.015], [-8.023, -1.418, 8.024], [-8.02, -7.092, 8.018], [-4.014, -7.092, 8.025], [-4.012, -1.414, 8.034], [-10.026, -8.502, 8.008], [-6.017, -8.504, 8.016], [-6.017, -2.834, 8.02], [-2.009, -2.838, 8.023], [-8.037, 0.019, 10.014], [-8.02, -5.675, 10.016], [-4.027, -5.661, 10.018], [-3.996, 0.021, 10.032], [-10.028, -9.921, 10.016], [-2.012, -4.277, 10.016], [-6.025, -4.252, 10.024], [-6.014, -9.903, 10.036], [-8.044, -1.474, 11.96], [-10.038, -8.44, 11.961], [-3.991, -1.474, 11.986], [-7.997, -7.082, 12.036], [-4.056, -7.073, 12.038], [-6.017, -2.898, 12.068], [-1.998, -2.962, 12.074], [-6.032, -8.581, 12.103], [-10.117, -9.991, 14.166], [-8.197, -0.535, 14.461], [-3.962, -0.479, 14.467], [-7.944, -5.99, 14.53], [-4.036, -5.952, 14.495], [-6.012, -3.903, 14.507], [-1.964, -4.008, 14.534], [-6.054, -9.71, 14.53], [-9.733, -8.369, 16.47], [-8.16, -1.568, 18.145], [-8.49, -10.388, 18.145], [-4.136, -8.211, 17.973], [-8.24, -5.743, 18.066], [-4.136, -3.716, 18.041], [-2.92, -5.998, 19.407], [-6.711, -3.709, 19.566], [-2.673, -1.829, 19.703], [-10.975, -10.701, 19.675], [-7.247, -8.106, 19.537], [-5.746, -1.261, 21.712], [-5.733, -10.5, 21.678], [-9.212, -8.046, 21.668], [-5.325, -6.076, 21.644], [-1.504, -3.565, 21.724], [-7.791, -6.143, 23.352], [-4.0, -4.029, 23.25], [-8.368, -1.285, 23.18], [-8.297, -10.481, 23.058], [-4.417, -8.386, 23.211]]}}, {"contact_face": "(0001)", "contact_strains_percent": [6.7, 4.5], "area_angstrom2": 90.9, "formula": "As51Ga52Sb37", "electron_barrier_eV": 0.38, "hole_barrier_eV": 0.84, "interface_energy_J_per_m2": 0.47, "rough_electron_barriers_at_the_semiconductors_upper_and_lower_faces_from_the_field_in_its_middle_eV": [0.19, 0.58], "k_mesh": [4, 2, 1], "largest_force_eV_per_angstrom": 0.075, "relaxation_settled": true, "thickest_mixed_layer_angstrom": 0.1, "contact_atoms": 37, "contact_atoms_over_3.6_angstrom_from_the_semiconductors": 22, "structure_from_the_learned_potential": {"lattice_angstrom": [[-8.019, 0.0, 0.0], [-4.01, -11.341, 0.0], [-3.221, 1.092, 40.89]], "species": ["Sb", "Sb", "Sb", "Sb", "Sb", "Sb", "Sb", "Sb", "Ga", "Ga", "Ga", "Ga", "As", "As", "As", "As", "As", "As", "As", "As", "Ga", "Ga", "Ga", "Ga", "Ga", "Ga", "Ga", "Ga", "As", "As", "As", "As", "Ga", "As", "Ga", "As", "Ga", "As", "Ga", "As", "Ga", "As", "Ga", "As", "Ga", "As", "Ga", "As", "Ga", "As", "Ga", "As", "Ga", "As", "Ga", "As", "Ga", "As", "Ga", "As", "Ga", "As", "Ga", "As", "Ga", "As", "Ga", "As", "Ga", "As", "Ga", "As", "Ga", "As", "Ga", "As", "Ga", "As", "Ga", "As", "Ga", "As", "Ga", "As", "Ga", "As", "Ga", "As", "As", "As", "As", "As", "Ga", "Ga", "Ga", "Ga", "Ga", "Ga", "Ga", "Ga", "As", "As", "As", "As", "As", "As", "Ga", "As", "Ga", "Sb", "Ga", "Ga", "Sb", "Sb", "Sb", "Sb", "Sb", "Sb", "Sb", "Sb", "Sb", "Sb", "Sb", "Sb", "Sb", "Sb", "Sb", "Sb", "Sb", "Sb", "Sb", "Sb", "Sb", "Sb", "Sb", "Sb", "Sb", "Sb", "Sb", "Sb"], "cartesian_positions_angstrom": [[-5.979, -9.69, -14.491], [-10.044, -9.676, -14.486], [-6.019, -3.987, -14.476], [-1.989, -3.98, -14.48], [-8.017, -6.012, -14.477], [-4.008, -0.326, -14.474], [-8.007, -0.392, -14.406], [-4.003, -5.986, -14.433], [-6.007, -8.556, -12.07], [-10.017, -8.552, -12.062], [-6.014, -2.886, -12.049], [-1.992, -2.881, -12.051], [-8.011, -7.107, -12.01], [-4.004, -1.429, -12.022], [-4.002, -7.096, -11.993], [-8.011, -1.435, -11.944], [-6.01, -9.923, -10.035], [-2.0, -4.261, -10.03], [-6.01, -4.261, -10.027], [-10.02, -9.924, -10.032], [-8.014, -5.669, -10.018], [-4.005, 0.015, -10.027], [-4.005, -5.657, -10.006], [-8.015, 0.019, -9.982], [-6.016, -8.509, -8.021], [-6.009, -2.838, -8.02], [-2.005, -2.84, -8.021], [-10.018, -8.509, -8.02], [-4.006, -1.419, -8.03], [-8.017, -7.091, -8.021], [-4.007, -7.097, -8.021], [-8.017, -1.427, -8.009], [-8.019, -5.671, -6.015], [-10.024, -9.924, -6.015], [-4.01, -5.671, -6.015], [-6.015, -9.924, -6.015], [-4.01, 0.0, -6.015], [-6.015, -4.253, -6.015], [0.0, 0.0, -6.015], [-2.005, -4.253, -6.015], [-6.015, -2.835, -4.01], [-8.019, -7.088, -4.01], [-2.005, -2.835, -4.01], [-4.01, -7.088, -4.01], [-6.015, -8.506, -4.01], [-4.01, -1.418, -4.01], [-10.024, -8.506, -4.01], [-8.019, -1.418, -4.01], [-4.01, 0.0, -2.005], [-6.015, -4.253, -2.005], [0.0, 0.0, -2.005], [-2.005, -4.253, -2.005], [-4.01, -5.671, -2.005], [-6.015, -9.924, -2.005], [-8.019, -5.671, -2.005], [-10.024, -9.924, -2.005], [-6.015, -8.506, 0.0], [-4.01, -1.418, 0.0], [-10.024, -8.506, 0.0], [-8.019, -1.418, 0.0], [-2.005, -2.835, 0.0], [-4.01, -7.088, 0.0], [-6.015, -2.835, 0.0], [-8.019, -7.088, 0.0], [-4.01, -5.671, 2.005], [-6.015, -9.924, 2.005], [-8.019, -5.671, 2.005], [-10.024, -9.924, 2.005], [0.0, 0.0, 2.005], [-2.005, -4.253, 2.005], [-4.01, 0.0, 2.005], [-6.015, -4.253, 2.005], [-2.005, -2.835, 4.01], [-4.01, -7.088, 4.01], [-6.015, -2.835, 4.01], [-8.019, -7.088, 4.01], [-10.024, -8.506, 4.01], [-8.019, -1.418, 4.01], [-6.015, -8.506, 4.01], [-4.01, -1.418, 4.01], [0.0, 0.0, 6.015], [-2.005, -4.253, 6.015], [-4.01, 0.0, 6.015], [-6.015, -4.253, 6.015], [-8.019, -5.671, 6.015], [-10.024, -9.924, 6.015], [-4.01, -5.671, 6.015], [-6.015, -9.924, 6.015], [-8.011, -7.102, 7.992], [-4.023, -1.429, 8.027], [-8.027, -1.407, 8.036], [-4.004, -7.113, 8.04], [-2.016, -2.824, 7.995], [-6.021, -8.506, 8.005], [-10.002, -8.516, 8.021], [-6.024, -2.846, 8.033], [-8.038, 0.146, 9.94], [-8.037, -5.715, 9.978], [-4.041, -5.684, 10.032], [-3.985, -0.062, 10.053], [-2.01, -4.31, 9.957], [-6.082, -9.876, 10.049], [-6.04, -4.287, 10.052], [-9.978, -9.912, 10.058], [-8.116, -7.024, 12.054], [-4.057, -7.121, 12.07], [-1.834, -3.014, 11.989], [-3.866, -1.589, 12.049], [-6.067, -8.546, 12.123], [-7.903, -1.306, 12.114], [-10.063, -8.568, 12.122], [-5.859, -2.976, 12.113], [-8.709, -4.964, 13.734], [-4.004, -0.509, 14.5], [-4.71, -6.472, 14.605], [-6.21, -9.618, 14.563], [-9.904, -9.706, 14.536], [-6.126, -3.949, 14.574], [-8.103, -0.16, 14.711], [-10.172, -6.214, 15.909], [-7.298, -6.418, 17.882], [-3.165, -4.213, 17.89], [-7.35, -1.84, 17.929], [-7.43, -10.923, 17.936], [-3.329, -8.685, 17.923], [-4.741, -10.964, 19.332], [-8.697, -8.63, 19.317], [-4.613, -6.413, 19.319], [-8.586, -4.184, 19.352], [-4.836, -1.666, 19.406], [-5.998, -8.644, 21.494], [-10.034, -6.409, 21.532], [-6.015, -4.165, 21.549], [-1.962, -1.869, 21.512], [-10.003, -11.024, 21.496], [-7.361, -1.888, 22.979], [-7.34, -10.924, 22.879], [-3.396, -8.653, 22.939], [-7.36, -6.423, 22.951], [-3.334, -4.129, 22.936]]}, "structure_relaxed_in_r2scan": {"lattice_angstrom": [[-8.019, 0.0, 0.0], [-4.01, -11.341, 0.0], [-3.334, 1.077, 40.862]], "species": ["Sb", "Sb", "Sb", "Sb", "Sb", "Sb", "Sb", "Sb", "Ga", "Ga", "Ga", "Ga", "As", "As", "As", "As", "As", "As", "As", "As", "Ga", "Ga", "Ga", "Ga", "Ga", "Ga", "Ga", "Ga", "As", "As", "As", "As", "Ga", "As", "Ga", "As", "Ga", "As", "Ga", "As", "Ga", "As", "Ga", "As", "Ga", "As", "Ga", "As", "Ga", "As", "Ga", "As", "Ga", "As", "Ga", "As", "Ga", "As", "Ga", "As", "Ga", "As", "Ga", "As", "Ga", "As", "Ga", "As", "Ga", "As", "Ga", "As", "Ga", "As", "Ga", "As", "Ga", "As", "Ga", "As", "Ga", "As", "Ga", "As", "Ga", "As", "Ga", "As", "As", "As", "As", "As", "Ga", "Ga", "Ga", "Ga", "Ga", "Ga", "Ga", "Ga", "As", "As", "As", "As", "As", "As", "Ga", "As", "Ga", "Sb", "Ga", "Ga", "Sb", "Sb", "Sb", "Sb", "Sb", "Sb", "Sb", "Sb", "Sb", "Sb", "Sb", "Sb", "Sb", "Sb", "Sb", "Sb", "Sb", "Sb", "Sb", "Sb", "Sb", "Sb", "Sb", "Sb", "Sb", "Sb", "Sb", "Sb"], "cartesian_positions_angstrom": [[-5.983, -9.699, -14.496], [-10.06, -9.69, -14.484], [-6.03, -4.011, -14.485], [-1.987, -4.002, -14.486], [-8.022, -6.027, -14.47], [-4.019, -0.315, -14.455], [-8.015, -0.39, -14.402], [-4.006, -5.985, -14.408], [-6.012, -8.557, -12.082], [-10.026, -8.56, -12.072], [-6.02, -2.889, -12.067], [-1.998, -2.887, -12.066], [-8.02, -7.113, -11.999], [-4.01, -1.434, -12.015], [-4.008, -7.102, -11.977], [-8.02, -1.443, -11.94], [-6.013, -9.915, -10.031], [-2.005, -4.252, -10.025], [-6.012, -4.251, -10.024], [-10.023, -9.916, -10.024], [-8.018, -5.661, -10.024], [-4.008, 0.018, -10.031], [-4.01, -5.654, -10.004], [-8.019, 0.022, -9.991], [-6.017, -8.503, -8.026], [-6.012, -2.832, -8.025], [-2.005, -2.833, -8.025], [-10.02, -8.502, -8.023], [-4.008, -1.414, -8.026], [-8.019, -7.084, -8.019], [-4.009, -7.092, -8.014], [-8.019, -1.42, -8.007], [-8.019, -5.671, -6.015], [-10.024, -9.924, -6.015], [-4.01, -5.671, -6.015], [-6.015, -9.924, -6.015], [-4.01, 0.0, -6.015], [-6.015, -4.253, -6.015], [0.0, 0.0, -6.015], [-2.005, -4.253, -6.015], [-6.015, -2.835, -4.01], [-8.019, -7.088, -4.01], [-2.005, -2.835, -4.01], [-4.01, -7.088, -4.01], [-6.015, -8.506, -4.01], [-4.01, -1.418, -4.01], [-10.024, -8.506, -4.01], [-8.019, -1.418, -4.01], [-4.01, 0.0, -2.005], [-6.015, -4.253, -2.005], [0.0, 0.0, -2.005], [-2.005, -4.253, -2.005], [-4.01, -5.671, -2.005], [-6.015, -9.924, -2.005], [-8.019, -5.671, -2.005], [-10.024, -9.924, -2.005], [-6.015, -8.506, 0.0], [-4.01, -1.418, 0.0], [-10.024, -8.506, 0.0], [-8.019, -1.418, 0.0], [-2.005, -2.835, 0.0], [-4.01, -7.088, 0.0], [-6.015, -2.835, 0.0], [-8.019, -7.088, 0.0], [-4.01, -5.671, 2.005], [-6.015, -9.924, 2.005], [-8.019, -5.671, 2.005], [-10.024, -9.924, 2.005], [0.0, 0.0, 2.005], [-2.005, -4.253, 2.005], [-4.01, 0.0, 2.005], [-6.015, -4.253, 2.005], [-2.005, -2.835, 4.01], [-4.01, -7.088, 4.01], [-6.015, -2.835, 4.01], [-8.019, -7.088, 4.01], [-10.024, -8.506, 4.01], [-8.019, -1.418, 4.01], [-6.015, -8.506, 4.01], [-4.01, -1.418, 4.01], [0.0, 0.0, 6.015], [-2.005, -4.253, 6.015], [-4.01, 0.0, 6.015], [-6.015, -4.253, 6.015], [-8.019, -5.671, 6.015], [-10.024, -9.924, 6.015], [-4.01, -5.671, 6.015], [-6.015, -9.924, 6.015], [-8.012, -7.098, 7.987], [-4.024, -1.422, 8.027], [-8.021, -1.401, 8.032], [-4.003, -7.11, 8.039], [-2.013, -2.814, 8.0], [-6.022, -8.506, 8.011], [-10.001, -8.517, 8.031], [-6.02, -2.848, 8.043], [-8.031, 0.14, 9.953], [-8.034, -5.708, 9.982], [-4.031, -5.681, 10.042], [-3.987, -0.061, 10.064], [-2.006, -4.295, 9.955], [-6.08, -9.881, 10.039], [-6.033, -4.276, 10.057], [-9.974, -9.902, 10.069], [-8.11, -7.024, 12.042], [-4.056, -7.146, 12.057], [-1.849, -3.012, 12.009], [-3.863, -1.573, 12.061], [-6.078, -8.556, 12.126], [-7.903, -1.317, 12.112], [-10.047, -8.58, 12.165], [-5.852, -2.963, 12.137], [-8.709, -4.977, 13.728], [-3.967, -0.535, 14.534], [-4.676, -6.477, 14.572], [-6.209, -9.61, 14.574], [-9.871, -9.719, 14.587], [-6.11, -3.984, 14.586], [-8.092, -0.155, 14.695], [-10.105, -6.308, 15.838], [-7.302, -6.401, 17.843], [-3.173, -4.212, 17.759], [-7.353, -1.832, 17.916], [-7.444, -10.916, 17.937], [-3.358, -8.718, 17.893], [-4.773, -10.951, 19.346], [-8.708, -8.598, 19.296], [-4.588, -6.389, 19.248], [-8.605, -4.178, 19.29], [-4.807, -1.729, 19.346], [-5.989, -8.641, 21.497], [-10.053, -6.392, 21.544], [-6.045, -4.148, 21.558], [-1.969, -1.841, 21.532], [-9.992, -11.036, 21.476], [-7.35, -1.879, 22.994], [-7.322, -10.902, 22.903], [-3.385, -8.625, 22.93], [-7.384, -6.409, 22.962], [-3.359, -4.1, 22.94]]}}, {"contact_face": "(10-11)", "contact_strains_percent": [4.5, -1.3], "area_angstrom2": 90.9, "formula": "As52Ga52Sb38", "electron_barrier_eV": 0.78, "hole_barrier_eV": 0.45, "interface_energy_J_per_m2": 0.71, "rough_electron_barriers_at_the_semiconductors_upper_and_lower_faces_from_the_field_in_its_middle_eV": [1.11, 0.45], "k_mesh": [4, 2, 1], "largest_force_eV_per_angstrom": 0.081, "relaxation_settled": true, "thickest_mixed_layer_angstrom": 0.0, "contact_atoms": 38, "contact_atoms_over_3.6_angstrom_from_the_semiconductors": 25, "structure_from_the_learned_potential": {"lattice_angstrom": [[-8.019, 0.0, 0.0], [-4.01, -11.341, 0.0], [-0.572, 3.948, 40.972]], "species": ["Sb", "Sb", "Sb", "Sb", "Sb", "Sb", "Sb", "Sb", "Sb", "Ga", "Ga", "Ga", "As", "As", "Ga", "As", "As", "As", "As", "As", "As", "Ga", "Ga", "Ga", "Ga", "Ga", "Ga", "Ga", "Ga", "As", "As", "As", "As", "Ga", "As", "Ga", "As", "Ga", "As", "Ga", "As", "Ga", "As", "Ga", "As", "Ga", "As", "Ga", "As", "Ga", "As", "Ga", "As", "Ga", "As", "Ga", "As", "Ga", "As", "Ga", "As", "Ga", "As", "Ga", "As", "Ga", "As", "Ga", "As", "Ga", "As", "Ga", "As", "Ga", "As", "Ga", "As", "Ga", "As", "Ga", "As", "Ga", "As", "Ga", "As", "Ga", "As", "Ga", "As", "As", "As", "As", "As", "Ga", "Ga", "Ga", "Ga", "Ga", "Ga", "Ga", "Ga", "As", "As", "As", "As", "Ga", "Ga", "Ga", "As", "Ga", "As", "As", "As", "Sb", "Sb", "Sb", "Sb", "Sb", "Sb", "Sb", "Sb", "Sb", "Sb", "Sb", "Sb", "Sb", "Sb", "Sb", "Sb", "Sb", "Sb", "Sb", "Sb", "Sb", "Sb", "Sb", "Sb", "Sb", "Sb", "Sb", "Sb", "Sb"], "cartesian_positions_angstrom": [[-1.732, -2.617, -16.428], [-6.032, -4.026, -14.535], [-10.014, -9.58, -14.494], [-5.964, -9.663, -14.527], [-7.938, -6.164, -14.481], [-4.02, -0.268, -14.522], [-4.128, -6.171, -14.447], [-7.954, -0.322, -14.493], [-2.026, -4.302, -14.131], [-6.02, -2.919, -12.102], [-10.01, -8.56, -12.052], [-5.993, -8.62, -12.062], [-4.043, -1.401, -12.06], [-7.979, -7.142, -11.984], [-2.006, -2.76, -11.923], [-7.985, -1.41, -12.016], [-4.017, -7.135, -11.957], [-10.022, -9.928, -10.028], [-6.006, -4.24, -10.041], [-6.012, -9.955, -10.025], [-2.0, -4.26, -10.004], [-7.996, -5.653, -10.018], [-4.016, 0.007, -10.021], [-8.009, 0.003, -9.998], [-4.019, -5.652, -9.997], [-10.019, -8.508, -8.017], [-6.015, -8.514, -8.022], [-6.011, -2.835, -8.012], [-2.003, -2.833, -7.999], [-8.015, -7.09, -8.032], [-4.008, -1.424, -8.03], [-8.015, -1.428, -8.016], [-4.009, -7.096, -8.023], [-8.019, -5.671, -6.015], [-10.024, -9.924, -6.015], [-4.01, -5.671, -6.015], [-6.015, -9.924, -6.015], [-4.01, 0.0, -6.015], [-6.015, -4.253, -6.015], [0.0, 0.0, -6.015], [-2.005, -4.253, -6.015], [-6.015, -2.835, -4.01], [-8.019, -7.088, -4.01], [-2.005, -2.835, -4.01], [-4.01, -7.088, -4.01], [-6.015, -8.506, -4.01], [-4.01, -1.418, -4.01], [-10.024, -8.506, -4.01], [-8.019, -1.418, -4.01], [-4.01, 0.0, -2.005], [-6.015, -4.253, -2.005], [0.0, 0.0, -2.005], [-2.005, -4.253, -2.005], [-4.01, -5.671, -2.005], [-6.015, -9.924, -2.005], [-8.019, -5.671, -2.005], [-10.024, -9.924, -2.005], [-6.015, -8.506, 0.0], [-4.01, -1.418, 0.0], [-10.024, -8.506, 0.0], [-8.019, -1.418, 0.0], [-2.005, -2.835, 0.0], [-4.01, -7.088, 0.0], [-6.015, -2.835, 0.0], [-8.019, -7.088, 0.0], [-4.01, -5.671, 2.005], [-6.015, -9.924, 2.005], [-8.019, -5.671, 2.005], [-10.024, -9.924, 2.005], [0.0, 0.0, 2.005], [-2.005, -4.253, 2.005], [-4.01, 0.0, 2.005], [-6.015, -4.253, 2.005], [-2.005, -2.835, 4.01], [-4.01, -7.088, 4.01], [-6.015, -2.835, 4.01], [-8.019, -7.088, 4.01], [-10.024, -8.506, 4.01], [-8.019, -1.418, 4.01], [-6.015, -8.506, 4.01], [-4.01, -1.418, 4.01], [0.0, 0.0, 6.015], [-2.005, -4.253, 6.015], [-4.01, 0.0, 6.015], [-6.015, -4.253, 6.015], [-8.019, -5.671, 6.015], [-10.024, -9.924, 6.015], [-4.01, -5.671, 6.015], [-6.015, -9.924, 6.015], [-8.013, -7.104, 8.008], [-4.013, -7.073, 8.032], [-8.024, -1.405, 8.032], [-4.015, -1.397, 8.052], [-10.033, -8.495, 8.001], [-6.024, -2.823, 8.015], [-6.003, -8.516, 8.02], [-2.005, -2.837, 8.03], [-7.996, -5.714, 10.034], [-4.045, 0.089, 10.043], [-4.048, -5.684, 10.086], [-7.987, -0.069, 10.114], [-1.99, -4.308, 9.995], [-6.03, -4.251, 9.99], [-5.988, -9.948, 10.03], [-10.069, -9.877, 10.018], [-6.042, -8.287, 11.812], [-1.835, -2.722, 11.813], [-10.098, -8.216, 11.836], [-4.008, -1.528, 11.952], [-6.102, -2.898, 12.038], [-8.038, -6.912, 12.17], [-4.088, -6.882, 12.219], [-7.948, -1.265, 12.263], [-6.178, -4.874, 13.987], [-9.824, -9.754, 14.028], [-6.139, -9.82, 14.207], [-2.086, -3.26, 14.435], [-3.846, -0.786, 14.506], [-8.052, -8.212, 15.648], [-3.84, -5.088, 15.692], [-7.694, -3.332, 15.871], [-3.874, -10.161, 15.924], [-4.726, -3.271, 17.845], [-8.726, -5.341, 17.785], [-4.622, -7.954, 17.694], [-8.747, -10.01, 17.913], [-0.92, -1.019, 17.978], [-2.205, -3.337, 19.34], [-6.196, -5.356, 19.292], [-10.202, -7.942, 19.301], [-6.059, -9.971, 19.321], [-6.524, -0.94, 19.5], [-3.292, -5.452, 21.438], [-7.498, -7.762, 21.464], [-11.667, -9.956, 21.371], [-3.568, -0.94, 21.37], [-7.164, -3.443, 21.27], [-8.766, -5.547, 22.912], [-4.879, -7.615, 22.827], [-8.802, -10.048, 22.878], [-1.106, -0.74, 22.952], [-4.718, -3.266, 22.831]]}, "structure_relaxed_in_r2scan": {"lattice_angstrom": [[-8.019, 0.0, 0.0], [-4.01, -11.341, 0.0], [-0.483, 3.87, 40.943]], "species": ["Sb", "Sb", "Sb", "Sb", "Sb", "Sb", "Sb", "Sb", "Sb", "Ga", "Ga", "Ga", "As", "As", "Ga", "As", "As", "As", "As", "As", "As", "Ga", "Ga", "Ga", "Ga", "Ga", "Ga", "Ga", "Ga", "As", "As", "As", "As", "Ga", "As", "Ga", "As", "Ga", "As", "Ga", "As", "Ga", "As", "Ga", "As", "Ga", "As", "Ga", "As", "Ga", "As", "Ga", "As", "Ga", "As", "Ga", "As", "Ga", "As", "Ga", "As", "Ga", "As", "Ga", "As", "Ga", "As", "Ga", "As", "Ga", "As", "Ga", "As", "Ga", "As", "Ga", "As", "Ga", "As", "Ga", "As", "Ga", "As", "Ga", "As", "Ga", "As", "Ga", "As", "As", "As", "As", "As", "Ga", "Ga", "Ga", "Ga", "Ga", "Ga", "Ga", "Ga", "As", "As", "As", "As", "Ga", "Ga", "Ga", "As", "Ga", "As", "As", "As", "Sb", "Sb", "Sb", "Sb", "Sb", "Sb", "Sb", "Sb", "Sb", "Sb", "Sb", "Sb", "Sb", "Sb", "Sb", "Sb", "Sb", "Sb", "Sb", "Sb", "Sb", "Sb", "Sb", "Sb", "Sb", "Sb", "Sb", "Sb", "Sb"], "cartesian_positions_angstrom": [[-1.646, -2.572, -16.373], [-6.031, -4.058, -14.529], [-10.003, -9.552, -14.503], [-5.968, -9.676, -14.524], [-7.944, -6.172, -14.47], [-4.03, -0.271, -14.505], [-4.142, -6.196, -14.43], [-7.934, -0.302, -14.506], [-2.036, -4.314, -14.16], [-6.019, -2.91, -12.108], [-10.01, -8.557, -12.06], [-6.005, -8.631, -12.063], [-4.039, -1.408, -12.054], [-7.986, -7.136, -11.977], [-2.006, -2.79, -11.96], [-7.99, -1.418, -12.031], [-4.026, -7.149, -11.945], [-10.023, -9.924, -10.026], [-6.007, -4.229, -10.038], [-6.014, -9.953, -10.014], [-2.004, -4.249, -10.005], [-7.999, -5.645, -10.025], [-4.018, 0.003, -10.025], [-8.009, -0.002, -10.016], [-4.02, -5.649, -10.006], [-10.021, -8.506, -8.019], [-6.015, -8.511, -8.021], [-6.012, -2.833, -8.014], [-2.002, -2.831, -8.003], [-8.017, -7.085, -8.033], [-4.01, -1.421, -8.028], [-8.015, -1.422, -8.02], [-4.01, -7.091, -8.023], [-8.019, -5.671, -6.015], [-10.024, -9.924, -6.015], [-4.01, -5.671, -6.015], [-6.015, -9.924, -6.015], [-4.01, 0.0, -6.015], [-6.015, -4.253, -6.015], [0.0, 0.0, -6.015], [-2.005, -4.253, -6.015], [-6.015, -2.835, -4.01], [-8.019, -7.088, -4.01], [-2.005, -2.835, -4.01], [-4.01, -7.088, -4.01], [-6.015, -8.506, -4.01], [-4.01, -1.418, -4.01], [-10.024, -8.506, -4.01], [-8.019, -1.418, -4.01], [-4.01, 0.0, -2.005], [-6.015, -4.253, -2.005], [0.0, 0.0, -2.005], [-2.005, -4.253, -2.005], [-4.01, -5.671, -2.005], [-6.015, -9.924, -2.005], [-8.019, -5.671, -2.005], [-10.024, -9.924, -2.005], [-6.015, -8.506, 0.0], [-4.01, -1.418, 0.0], [-10.024, -8.506, 0.0], [-8.019, -1.418, 0.0], [-2.005, -2.835, 0.0], [-4.01, -7.088, 0.0], [-6.015, -2.835, 0.0], [-8.019, -7.088, 0.0], [-4.01, -5.671, 2.005], [-6.015, -9.924, 2.005], [-8.019, -5.671, 2.005], [-10.024, -9.924, 2.005], [0.0, 0.0, 2.005], [-2.005, -4.253, 2.005], [-4.01, 0.0, 2.005], [-6.015, -4.253, 2.005], [-2.005, -2.835, 4.01], [-4.01, -7.088, 4.01], [-6.015, -2.835, 4.01], [-8.019, -7.088, 4.01], [-10.024, -8.506, 4.01], [-8.019, -1.418, 4.01], [-6.015, -8.506, 4.01], [-4.01, -1.418, 4.01], [0.0, 0.0, 6.015], [-2.005, -4.253, 6.015], [-4.01, 0.0, 6.015], [-6.015, -4.253, 6.015], [-8.019, -5.671, 6.015], [-10.024, -9.924, 6.015], [-4.01, -5.671, 6.015], [-6.015, -9.924, 6.015], [-8.014, -7.102, 7.998], [-4.016, -7.067, 8.031], [-8.029, -1.402, 8.026], [-4.016, -1.392, 8.049], [-10.038, -8.487, 7.997], [-6.024, -2.807, 8.006], [-6.004, -8.512, 8.019], [-2.009, -2.828, 8.026], [-7.996, -5.709, 10.016], [-4.052, 0.091, 10.05], [-4.052, -5.672, 10.084], [-7.995, -0.067, 10.105], [-1.993, -4.299, 9.989], [-6.037, -4.237, 9.978], [-5.99, -9.943, 10.027], [-10.08, -9.876, 10.005], [-6.043, -8.26, 11.795], [-1.843, -2.722, 11.832], [-10.1, -8.198, 11.796], [-4.029, -1.525, 11.947], [-6.129, -2.888, 12.03], [-8.048, -6.9, 12.138], [-4.085, -6.865, 12.216], [-7.96, -1.245, 12.251], [-6.197, -4.852, 14.016], [-9.836, -9.676, 14.037], [-6.172, -9.834, 14.208], [-2.122, -3.262, 14.456], [-3.944, -0.747, 14.49], [-8.047, -8.235, 15.718], [-3.863, -5.092, 15.706], [-7.723, -3.298, 15.894], [-3.893, -10.242, 15.896], [-4.73, -3.253, 17.815], [-8.726, -5.315, 17.781], [-4.601, -7.998, 17.618], [-8.7, -10.065, 17.922], [-0.947, -1.08, 17.998], [-2.232, -3.378, 19.35], [-6.173, -5.331, 19.255], [-10.213, -7.986, 19.246], [-6.062, -9.98, 19.321], [-6.609, -0.883, 19.55], [-3.248, -5.472, 21.419], [-7.455, -7.846, 21.54], [-11.566, -9.942, 21.407], [-3.554, -0.893, 21.426], [-7.13, -3.462, 21.277], [-8.732, -5.58, 22.885], [-4.889, -7.583, 22.891], [-8.746, -10.064, 23.065], [-1.045, -0.754, 22.899], [-4.636, -3.289, 22.826]]}}, {"contact_face": "(11-20)", "contact_strains_percent": [6.7, -2.2], "area_angstrom2": 90.9, "formula": "As55Ga56Sb44", "electron_barrier_eV": 0.82, "hole_barrier_eV": 0.4, "interface_energy_J_per_m2": 0.64, "rough_electron_barriers_at_the_semiconductors_upper_and_lower_faces_from_the_field_in_its_middle_eV": [0.72, 0.92], "k_mesh": [4, 2, 1], "largest_force_eV_per_angstrom": 0.074, "relaxation_settled": true, "thickest_mixed_layer_angstrom": 0.1, "contact_atoms": 44, "contact_atoms_over_3.6_angstrom_from_the_semiconductors": 30, "structure_from_the_learned_potential": {"lattice_angstrom": [[8.019, 0.0, 0.0], [0.0, 11.341, 0.0], [3.06, 1.376, 44.706]], "species": ["Sb", "Sb", "Sb", "Sb", "Sb", "Sb", "Sb", "Sb", "Sb", "Sb", "Sb", "As", "Sb", "Ga", "Ga", "As", "Ga", "Ga", "As", "Ga", "As", "Ga", "As", "Ga", "As", "Ga", "As", "As", "As", "As", "As", "Ga", "Ga", "Ga", "Ga", "Ga", "Ga", "Ga", "Ga", "As", "As", "As", "As", "Ga", "As", "Ga", "As", "Ga", "As", "Ga", "As", "Ga", "As", "Ga", "As", "Ga", "As", "Ga", "As", "Ga", "As", "Ga", "As", "Ga", "As", "Ga", "As", "Ga", "As", "Ga", "As", "Ga", "As", "Ga", "As", "Ga", "As", "Ga", "As", "Ga", "As", "Ga", "As", "Ga", "As", "Ga", "As", "Ga", "As", "Ga", "As", "Ga", "As", "Ga", "As", "Ga", "As", "Ga", "As", "As", "As", "As", "As", "Ga", "Ga", "Ga", "Ga", "Ga", "Ga", "Ga", "Ga", "As", "As", "As", "As", "As", "As", "As", "As", "Ga", "Ga", "Ga", "Ga", "Sb", "Sb", "Sb", "Sb", "Sb", "Sb", "Sb", "Sb", "Sb", "Sb", "Sb", "Sb", "Sb", "Sb", "Sb", "Sb", "Sb", "Sb", "Sb", "Sb", "Sb", "Sb", "Sb", "Sb", "Sb", "Sb", "Sb", "Sb", "Sb", "Sb", "Sb", "Sb"], "cartesian_positions_angstrom": [[3.272, 3.051, -19.57], [0.124, 10.364, -18.605], [0.991, 4.568, -18.712], [5.717, 6.741, -18.208], [3.269, 8.192, -18.641], [5.819, 0.611, -18.575], [3.638, 10.673, -16.476], [4.286, 4.284, -16.42], [2.366, 1.977, -16.428], [0.976, 9.508, -15.859], [6.922, 3.315, -15.873], [5.95, 7.294, -14.341], [1.756, 7.052, -14.317], [4.083, 5.758, -14.15], [7.577, 5.49, -14.158], [6.247, 1.42, -14.022], [4.145, 11.403, -13.959], [0.192, 11.243, -13.923], [2.112, 1.428, -13.839], [6.019, 8.385, -12.139], [4.063, 4.299, -12.105], [1.967, 8.463, -12.06], [4.041, 9.856, -12.065], [6.065, 2.82, -11.982], [7.988, 4.315, -12.013], [2.012, 2.988, -11.974], [7.993, 9.87, -11.944], [6.023, 7.099, -10.036], [2.004, 1.433, -10.048], [2.035, 7.077, -10.03], [5.991, 1.4, -10.002], [3.994, 11.31, -10.062], [4.046, 5.664, -10.05], [8.011, 11.351, -9.997], [8.021, 5.701, -9.999], [6.013, 8.514, -8.03], [2.015, 8.5, -8.027], [6.008, 2.841, -8.012], [2.011, 2.83, -8.023], [4.009, 4.257, -8.03], [4.006, 9.93, -8.027], [0.004, 4.248, -8.017], [0.009, 9.921, -8.007], [0.0, 0.0, -6.015], [6.015, 7.088, -6.015], [0.0, 5.671, -6.015], [6.015, 1.418, -6.015], [4.01, 0.0, -6.015], [2.005, 7.088, -6.015], [4.01, 5.671, -6.015], [2.005, 1.418, -6.015], [2.005, 2.835, -4.01], [0.0, 9.924, -4.01], [2.005, 8.506, -4.01], [0.0, 4.253, -4.01], [6.015, 2.835, -4.01], [4.01, 9.924, -4.01], [6.015, 8.506, -4.01], [4.01, 4.253, -4.01], [4.01, 5.671, -2.005], [2.005, 1.418, -2.005], [4.01, 11.341, -2.005], [2.005, 7.088, -2.005], [8.019, 5.671, -2.005], [6.015, 1.418, -2.005], [8.019, 11.341, -2.005], [6.015, 7.088, -2.005], [6.015, 8.506, 0.0], [4.01, 4.253, 0.0], [6.015, 2.835, 0.0], [4.01, 9.924, 0.0], [2.005, 8.506, 0.0], [0.0, 4.253, 0.0], [2.005, 2.835, 0.0], [0.0, 9.924, 0.0], [0.0, 0.0, 2.005], [6.015, 7.088, 2.005], [0.0, 5.671, 2.005], [6.015, 1.418, 2.005], [4.01, 0.0, 2.005], [2.005, 7.088, 2.005], [4.01, 5.671, 2.005], [2.005, 1.418, 2.005], [2.005, 2.835, 4.01], [0.0, 9.924, 4.01], [2.005, 8.506, 4.01], [0.0, 4.253, 4.01], [6.015, 2.835, 4.01], [4.01, 9.924, 4.01], [6.015, 8.506, 4.01], [4.01, 4.253, 4.01], [4.01, 5.671, 6.015], [2.005, 1.418, 6.015], [4.01, 0.0, 6.015], [2.005, 7.088, 6.015], [0.0, 5.671, 6.015], [6.015, 1.418, 6.015], [0.0, 0.0, 6.015], [6.015, 7.088, 6.015], [4.01, 9.916, 8.014], [-0.003, 4.25, 8.027], [4.01, 4.244, 8.014], [-0.003, 9.921, 8.028], [2.002, 2.835, 8.014], [2.002, 8.506, 8.013], [6.014, 8.502, 8.023], [6.015, 2.833, 8.019], [8.011, 5.685, 10.017], [8.009, 11.357, 10.018], [4.014, 11.357, 9.992], [4.013, 5.666, 10.006], [2.005, 7.072, 10.011], [2.0, 1.412, 10.025], [6.013, 1.423, 10.04], [6.01, 7.084, 10.042], [8.016, 9.895, 12.004], [8.001, 4.239, 12.017], [4.013, 9.92, 11.976], [4.02, 4.27, 12.02], [2.023, 2.84, 12.009], [2.024, 8.462, 12.012], [5.998, 8.454, 12.075], [5.986, 2.78, 12.082], [0.006, 11.006, 14.454], [0.019, 5.342, 14.469], [3.976, 5.37, 14.548], [4.016, 10.966, 14.465], [2.02, 1.666, 14.424], [1.991, 7.396, 14.444], [6.023, 7.353, 14.533], [6.008, 1.662, 14.516], [1.238, 1.867, 17.712], [6.586, 9.414, 17.676], [6.225, 4.018, 17.899], [0.83, 7.692, 17.86], [3.911, 5.645, 17.827], [3.577, 0.276, 17.81], [4.962, 7.878, 19.595], [7.541, 0.252, 19.715], [2.176, 4.005, 19.762], [5.112, 1.911, 19.708], [7.782, 5.697, 19.84], [2.51, 9.491, 19.579], [0.855, 7.998, 21.897], [3.374, 0.245, 21.99], [6.0, 4.041, 22.209], [1.064, 1.916, 21.893], [3.693, 5.694, 21.928], [6.502, 9.585, 21.816], [4.718, 7.993, 24.001], [7.384, 0.248, 24.128], [2.353, 4.355, 24.222], [4.862, 1.806, 23.991], [8.287, 6.378, 24.297], [2.292, 9.634, 24.136]]}, "structure_relaxed_in_r2scan": {"lattice_angstrom": [[8.019, 0.0, 0.0], [0.0, 11.341, 0.0], [2.961, 0.925, 45.089]], "species": ["Sb", "Sb", "Sb", "Sb", "Sb", "Sb", "Sb", "Sb", "Sb", "Sb", "Sb", "As", "Sb", "Ga", "Ga", "As", "Ga", "Ga", "As", "Ga", "As", "Ga", "As", "Ga", "As", "Ga", "As", "As", "As", "As", "As", "Ga", "Ga", "Ga", "Ga", "Ga", "Ga", "Ga", "Ga", "As", "As", "As", "As", "Ga", "As", "Ga", "As", "Ga", "As", "Ga", "As", "Ga", "As", "Ga", "As", "Ga", "As", "Ga", "As", "Ga", "As", "Ga", "As", "Ga", "As", "Ga", "As", "Ga", "As", "Ga", "As", "Ga", "As", "Ga", "As", "Ga", "As", "Ga", "As", "Ga", "As", "Ga", "As", "Ga", "As", "Ga", "As", "Ga", "As", "Ga", "As", "Ga", "As", "Ga", "As", "Ga", "As", "Ga", "As", "As", "As", "As", "As", "Ga", "Ga", "Ga", "Ga", "Ga", "Ga", "Ga", "Ga", "As", "As", "As", "As", "As", "As", "As", "As", "Ga", "Ga", "Ga", "Ga", "Sb", "Sb", "Sb", "Sb", "Sb", "Sb", "Sb", "Sb", "Sb", "Sb", "Sb", "Sb", "Sb", "Sb", "Sb", "Sb", "Sb", "Sb", "Sb", "Sb", "Sb", "Sb", "Sb", "Sb", "Sb", "Sb", "Sb", "Sb", "Sb", "Sb", "Sb", "Sb"], "cartesian_positions_angstrom": [[3.361, 3.544, -19.044], [0.305, 10.799, -18.835], [0.958, 5.018, -18.873], [5.798, 7.086, -18.812], [3.414, 8.555, -19.038], [6.08, 1.008, -18.82], [3.553, 10.66, -16.478], [4.179, 4.057, -16.224], [2.239, 1.913, -16.315], [0.98, 9.374, -15.975], [6.875, 3.196, -15.863], [5.952, 7.269, -14.356], [1.686, 7.054, -14.272], [4.027, 5.856, -14.087], [7.525, 5.42, -14.169], [6.258, 1.347, -13.991], [4.138, 11.342, -13.964], [0.197, 11.102, -13.981], [2.076, 1.322, -13.745], [6.017, 8.325, -12.129], [4.044, 4.277, -12.119], [1.957, 8.455, -12.022], [4.053, 9.818, -12.043], [6.057, 2.789, -11.982], [7.968, 4.3, -12.004], [1.982, 2.964, -11.961], [7.968, 9.836, -11.929], [6.009, 7.072, -10.016], [2.002, 1.415, -10.035], [2.025, 7.055, -10.012], [5.982, 1.385, -9.992], [3.992, 11.29, -10.058], [4.033, 5.637, -10.047], [8.004, 11.339, -10.005], [8.009, 5.686, -9.99], [6.007, 8.508, -8.027], [2.01, 8.493, -8.022], [6.004, 2.834, -8.012], [2.007, 2.818, -8.02], [4.003, 4.242, -8.023], [4.001, 9.92, -8.018], [0.001, 4.236, -8.011], [0.003, 9.914, -8.007], [0.0, 0.0, -6.015], [6.015, 7.088, -6.015], [0.0, 5.671, -6.015], [6.015, 1.418, -6.015], [4.01, 0.0, -6.015], [2.005, 7.088, -6.015], [4.01, 5.671, -6.015], [2.005, 1.418, -6.015], [2.005, 2.835, -4.01], [0.0, 9.924, -4.01], [2.005, 8.506, -4.01], [0.0, 4.253, -4.01], [6.015, 2.835, -4.01], [4.01, 9.924, -4.01], [6.015, 8.506, -4.01], [4.01, 4.253, -4.01], [4.01, 5.671, -2.005], [2.005, 1.418, -2.005], [4.01, 11.341, -2.005], [2.005, 7.088, -2.005], [8.019, 5.671, -2.005], [6.015, 1.418, -2.005], [8.019, 11.341, -2.005], [6.015, 7.088, -2.005], [6.015, 8.506, 0.0], [4.01, 4.253, 0.0], [6.015, 2.835, 0.0], [4.01, 9.924, 0.0], [2.005, 8.506, 0.0], [0.0, 4.253, 0.0], [2.005, 2.835, 0.0], [0.0, 9.924, 0.0], [0.0, 0.0, 2.005], [6.015, 7.088, 2.005], [0.0, 5.671, 2.005], [6.015, 1.418, 2.005], [4.01, 0.0, 2.005], [2.005, 7.088, 2.005], [4.01, 5.671, 2.005], [2.005, 1.418, 2.005], [2.005, 2.835, 4.01], [0.0, 9.924, 4.01], [2.005, 8.506, 4.01], [0.0, 4.253, 4.01], [6.015, 2.835, 4.01], [4.01, 9.924, 4.01], [6.015, 8.506, 4.01], [4.01, 4.253, 4.01], [4.01, 5.671, 6.015], [2.005, 1.418, 6.015], [4.01, 0.0, 6.015], [2.005, 7.088, 6.015], [0.0, 5.671, 6.015], [6.015, 1.418, 6.015], [0.0, 0.0, 6.015], [6.015, 7.088, 6.015], [4.009, 9.92, 8.017], [-0.004, 4.253, 8.023], [4.009, 4.248, 8.01], [-0.004, 9.92, 8.017], [2.0, 2.841, 8.004], [2.002, 8.507, 8.013], [6.013, 8.508, 8.014], [6.014, 2.836, 8.019], [8.008, 5.686, 10.018], [8.006, 11.347, 10.009], [4.011, 11.354, 10.005], [4.015, 5.684, 9.993], [2.002, 7.081, 10.006], [1.996, 1.403, 9.984], [6.012, 1.42, 10.027], [6.009, 7.096, 10.02], [8.004, 9.878, 11.979], [8.011, 4.221, 11.994], [4.002, 9.908, 11.985], [4.012, 4.219, 11.948], [2.009, 2.782, 11.988], [2.007, 8.451, 12.029], [5.991, 8.433, 12.076], [6.002, 2.763, 12.082], [0.014, 10.982, 14.41], [0.017, 5.32, 14.435], [3.967, 5.284, 14.416], [4.005, 10.961, 14.465], [2.011, 1.64, 14.374], [2.017, 7.327, 14.429], [5.986, 7.272, 14.481], [6.013, 1.621, 14.501], [1.277, 1.979, 17.825], [6.556, 9.522, 17.838], [6.228, 4.129, 17.914], [0.746, 7.784, 17.886], [3.98, 5.76, 17.884], [3.516, 0.38, 17.901], [4.922, 7.921, 19.721], [7.602, 0.317, 19.794], [2.241, 4.109, 19.777], [5.172, 2.022, 19.839], [7.807, 5.75, 19.842], [2.443, 9.52, 19.668], [0.86, 8.101, 21.944], [3.462, 0.419, 22.06], [6.032, 3.977, 22.199], [1.211, 2.04, 22.034], [3.779, 5.592, 22.052], [6.622, 9.663, 21.938], [4.723, 7.857, 24.142], [7.456, 0.311, 24.219], [2.281, 4.21, 24.335], [4.977, 1.925, 24.159], [7.977, 6.052, 24.224], [2.333, 9.591, 24.275]]}}], "notes_on_the_results": {"notes": ["at electron barriers under 0.23 eV the Fermi level is inside r²SCAN's own conduction band, whose electrons may hold the barrier up", "the calculated gap is 0.2 to 0.4 eV narrower than the measured one"]}, "run_times": ["structure search with the learned potential PET-MAD, 7 runs (140 to 210 atoms): 437 to 717 s each on 16 vCPUs (AMD EPYC, Intel Xeon).", "r²SCAN relaxation in our DFT code, 4 runs (140 to 155 atoms): 158 to 385 s each on 16 vCPUs (AMD EPYC).", "r²SCAN single point in our DFT code (142 atoms): 152 s on 60 vCPUs (AMD EPYC).", "r²SCAN single point in our DFT code, 3 runs (140 to 155 atoms): 73 to 124 s each on 60 vCPUs (AMD EPYC)."]}